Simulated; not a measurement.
{"formula": "La3BiS6", "space_group": "Cmc2_1", "property": "electric field gradients and quadrupole couplings", "method": {"name": "r²SCAN+rVV10", "program": "dft", "known_error": "In our tests on 74 crystals, 83 quadrupole couplings of various elements lay typically 10% from the measured ones, and within 25% four times in five, though small ones can be far off."}, "notes": ["The gradients are for atoms at rest. Vzz is the tensor's principal value of largest size. A coupling is the size of eQVzz/h, for the isotope's tabulated quadrupole moment Q (Stone, IAEA, INDC(NDS)-0833, 2021, and for Bi arXiv:2503.19488). A site's number counts its element's sites in the structure's order. The gradients are calculated with harder PAW data than usual, which can change the gradients at elements other than Bi by about a tenth.", "Spin–orbit coupling is left out, which can move the gradients at and beside Bi. In our tests it moved some heavy elements' by next to nothing, and Bi's in Bi₂Se₃ by over half.", "The remaining notes are on the crystal's structure and ground state.", "Without spin–orbit coupling, the gap in r²SCAN+rVV10 of a compound of Pb, Bi or Po can be far wider than the real one, as it is in PbTe and Bi₂Te₃.", "With spin–orbit coupling a gap in r²SCAN+rVV10 is usually too narrow, so it needn't be nearer the real one than the gap without."], "caution": "Some of these results are doubtful; see the notes after them.", "values": {"sites": {"La1": {"Vzz_1e21_V_per_m2": -4.51, "asymmetry": 0.35, "isotope": "139La", "quadrupole_coupling_size_MHz": 22.4, "highest_NQR_line_MHz": 4.75}, "La2": {"Vzz_1e21_V_per_m2": -8.59, "asymmetry": 0.86, "isotope": "139La", "quadrupole_coupling_size_MHz": 42.8, "highest_NQR_line_MHz": 8.45}, "Bi": {"Vzz_1e21_V_per_m2": 10.2, "asymmetry": 0.99, "isotope": "209Bi", "quadrupole_coupling_size_MHz": 104, "highest_NQR_line_MHz": 15.9}, "S1": {"Vzz_1e21_V_per_m2": 6.31, "asymmetry": 0.15, "isotope": "33S", "quadrupole_coupling_size_MHz": 10.6, "highest_NQR_line_MHz": 5.31}, "S2": {"Vzz_1e21_V_per_m2": 5.3, "asymmetry": 0.33, "isotope": "33S", "quadrupole_coupling_size_MHz": 8.9, "highest_NQR_line_MHz": 4.53}, "S3": {"Vzz_1e21_V_per_m2": 10.9, "asymmetry": 0.26, "isotope": "33S", "quadrupole_coupling_size_MHz": 18.3, "highest_NQR_line_MHz": 9.28}, "S4": {"Vzz_1e21_V_per_m2": -0.68, "asymmetry": 0.94, "isotope": "33S", "quadrupole_coupling_size_MHz": 1.15, "highest_NQR_line_MHz": 0.652}}}, "structure": {"cell": {"a": 11.086, "b": 13.918, "c": 7.073}, "sites": [["La", "4a", 0, 0.0988, 0], ["La", "8b", 0.1869, 0.3978, 0.0855], ["Bi", "4a", 0, 0.3251, 0.6048], ["S", "4a", 0, 0.2694, 0.2336], ["S", "4a", 0, 0.4898, 0.8444], ["S", "8b", 0.1662, 0.2376, 0.798], ["S", "8b", 0.164, 0.0259, 0.2904]], "relaxed_in": "r²SCAN+rVV10", "starting_structure": "a guess, made by putting other elements into a known structure and scaling its cell"}, "ground_state": {"method": "r²SCAN+rVV10", "program": "dft", "energy_above_hull_meV_per_atom": 52, "magnetic_order": "none"}, "notes_on_the_results": {"notes": ["By Löwdin's projections, Bi's p orbital along the axis of Vzz holds 0.74 electrons, and the two across it 0.73 each on average. These counts move charge from anions to cations, so they compare only between sites with like neighbours, and to about 0.03 electron. In our tests an imbalance of under 0.2 electron followed the gradient poorly.", "Where the asymmetry is near 1, Vzz's sign and axis say little."]}, "run_times": {"this_property": ["r²SCAN+rVV10 single point with electric field gradients (20 atoms, 90 k-points, 800 eV cutoff): 50 s on 16 vCPUs (AMD EPYC).", "r²SCAN+rVV10 single point (20 atoms, 90 k-points): 34 s on 16 vCPUs (AMD EPYC).", "Together these used 22 vCPU-minutes."]}}